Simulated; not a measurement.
{"fragment": "CCH2CH2C", "formula": "C4H4", "covered_by": "N*, 4 in the cell, or 3.9 a nm²", "face": "Ir(111)", "about": "Part of a network of reactions for the thermal atomic layer deposition of Ir on itself. The slab was cut from the crystal at rev-vdW-DF2's lattice (a = 3.859 Å), and is 11.1 Å thick, with its lowest 67% of atoms held. In rev-vdW-DF2's tests of this slab with Cl, CO and an adatom, a finer k-mesh than the energies' moved an energy of adsorption by up to 0.02 eV (1.0%), a wider cell (where the site was the same) by 0.05 eV (2.3%), and more held layers by 0.06 eV (2.9%), where the percentages are of those energies' mean size.", "method": "Plane-wave PAW DFT in our DFT code. rev-vdW-DF2 made the structures and vibrations, from starts that learned potentials proposed, and r²SCAN+rVV10, optB88-vdW and RPBE are single points on those structures. optB88-vdW is close kin to rev-vdW-DF2, so their agreement shows little. RPBE has no dispersion, so it binds large fragments too weakly, to the slab and to each other. A star marks what is adsorbed. Energies are electronic, with no zero-point energy unless they say so. PET-MAD ran with D3 dispersion. The slab is Ir96, with its lowest 64 atoms held, in a cell of 1.03 nm² by 27.5 Å, with a dipole correction. Its k-mesh is 2×2 shifted for structures and 3×3 shifted for energies, which are extrapolated from a Gaussian smearing of 0.2 eV. Each energy had a search for lower electronic states. rev-vdW-DF2's also tested for a magnet, and the other methods have spin only where it found one. In a bond or a structure the slab's atoms are marked (s) and the layer's (l), and z is from the slab's highest atom under the layer alone. Atoms count as bonded within 1.22 times the sum of their covalent radii plus 0.1 Å, and hollows of different stacking aren't told apart. Wavenumbers are with the slab held still, so by the reduced mass the stretch of a bond to one of its atoms is too low, by up to about half where that atom is much the lighter. The layer is held still too, so the stretch of a heavy atom's bond to one of its light atoms can be several times too low. The layer's copies are spectators, and whatever the equation names is added to them. Every structure has that same count, which stay whole on the slab but are arranged anew, and its energy is taken against the layer alone, as its own search arranged it, which needn't be the lowest way. What is added can squeeze the spectators into the rest of a small cell, which can cost more than on a wide face at this coverage. Only a metal atom that is added, bare or in a complex, may bond to spectators, and not if one of its ligands is their like. Any other bond to one counts as another species, and so as another step. Whether such a layer would form, or last at a process's temperature, isn't tested here.", "the_layer_alone_in_rev-vdW-DF2": {"copies_by_their_bonds": {"N to 3 Ir": 4}}, "known_errors": ["Against 9 binding energies of H, O and small molecules on Ru, Rh and Ir, derived from measurements, the mean absolute error was 0.33 eV (29% of the mean size) in rev-vdW-DF2, 0.49 (43%) in r²SCAN+rVV10, 0.33 (29%) in optB88-vdW and 0.29 (25%) in RPBE. In rev-vdW-DF2, all of them were too strong. RPBE's error is mostly that of NH₃ and two alkanes, which it binds too weakly or not at all. In rev-vdW-DF2, 7 differences between them of over 0.2 eV (0.61 on average) were 25% off, and 100% had the right sign. So rev-vdW-DF2 missed our pass mark (0.2 eV and 25%, with differences under 50% off and 85% right in sign). Trends between faces are barely tested. No measured case had a halogen, a precursor or a large ligand, or was on Mo or a compound.", "That check is of clean faces. Among spectators only two values were checked, water's binding among O on Ru and CO's barrier to burning among O on Rh (with 0.44 of a layer, against the measured 0.5), and the mean absolute error was 0.18 eV (20% of the mean size) in rev-vdW-DF2, 0.33 (37%) in r²SCAN+rVV10, 0.18 (21%) in optB88-vdW and 0.27 (30%) in RPBE. These are too few for a pass.", "A lower arrangement may exist. A fragment that is no step's reactant has seldom had such a start.", "Of 161 random states and tops on covered faces, a search twice as long from another seed found one lower by over 0.1 eV for 29 (18%), by 1.12 eV at most, and only a higher one for 25. It found one for 1 of the 2 that had none.", "In 14 random cases with no spin in the narrower cells, VASP's r²SCAN+rVV10 gave the saddles' heights over their two ends within 0.008 eV of this program's on average (1.0% of their mean size), and 0.04 eV at worst."], "search": "The learned potential PET-MAD relaxed 72 starts, and then 32 changes to the lowest. Some were set aside, as it bonded to a spectator (13 starts); it broke up (5 starts). Another learned potential relaxed the lowest again. DFT relaxed 3 of the proposed structures.", "reaction": "4 CH4(g) → CCH2CH2C* + 6 H2(g)", "its_energy_eV": {"covered": {"rev-vdW-DF2": 3.43, "r²SCAN+rVV10": 3.77, "optB88-vdW": 3.55, "RPBE": 4.81, "range": "1.38 eV, 35% of their mean size (0.34 eV without RPBE)", "signs": "agree"}, "clean": {"rev-vdW-DF2": 2.62, "r²SCAN+rVV10": 2.92, "optB88-vdW": 2.77, "RPBE": 4.03}}, "rise_from_the_clean_face_eV": {"rev-vdW-DF2": 0.81, "r²SCAN+rVV10": 0.85, "optB88-vdW": 0.78, "RPBE": 0.79, "range": "0.07 eV, 9% of their mean size (0.07 eV without RPBE)", "signs": "agree"}, "in_rev-vdW-DF2": {"bonded": "C to 3 Ir (×2)", "bonded_on_the_clean_face": "C to 3 Ir (×2)", "bonds_to_the_slab_Å": {"C1–Ir(s)": [2.02, 2.04, 2.04], "C8–Ir(s)": [2.02, 2.03, 2.04]}, "own_bonds_Å": {"C1–C2": 1.51, "C2–H3": 1.1, "C2–H4": 1.1, "C2–C5": 1.58, "C5–H6": 1.1, "C5–H7": 1.1, "C5–C8": 1.5}, "bader_charge_e": -0.4, "bader_charges_e": {"C1": -0.35, "C2": 0.06, "H3": 0.04, "H4": 0.04, "C5": 0.06, "H6": 0.04, "H7": 0.04, "C8": -0.34}, "work_function_eV": {"the_layer_alone": 5.93, "with_it": 5.13}, "wavenumbers_cm-1": "102 156 235 400 416 441 479 566 679 754 871 935 1065 1093 1121 1170 1192 1265 1394 1409 2937 2943 2972 2989", "to_the_nearest_spectators_Å": ["C8–N(l) 3.22", "C8–N(l) 4.12", "C1–N(l) 4.21"], "structure_Å": "C1 0.00 0.00 1.32; C2 0.24 0.44 2.74; H3 0.80 -0.35 3.27; H4 -0.71 0.58 3.27; C5 1.10 1.77 2.76; H6 2.06 1.58 3.25; H7 0.58 2.57 3.32; C8 1.37 2.22 1.35; Ir(s) 0.06 -1.60 0.06; Ir(s) -1.40 0.66 0.02; Ir(s) 1.34 0.73 -0.02; Ir(s) 0.04 3.10 0.07; Ir(s) 2.73 3.01 0.06; N(l) -1.34 3.96 1.21; N(l) 4.09 -0.86 1.11; N(l) -2.74 -3.19 1.12"}, "run_times": ["a search for a fragment's layers with the learned potential PET-MAD (116 atoms): 1,474 s on 16 vCPUs (AMD EPYC).", "anneals by molecular dynamics, and relaxations with a learned potential, and not DFT (100 atoms): 90 s on one shared H100.", "relaxations with a learned potential, and not DFT, 2 runs (100 to 108 atoms): 1 s each on one shared H100.", "rev-vdW-DF2 relaxation of a slab in our DFT code, 7 runs (100 to 108 atoms): 60 to 243 s each on 16 vCPUs (AMD EPYC, Intel Xeon).", "rev-vdW-DF2 single point on a slab in our DFT code, with a search for lower electronic states, 3 runs (100 to 108 atoms): 98 to 494 s each on 16 vCPUs (AMD EPYC, Intel Xeon).", "a search for a fragment's poses with the learned potential PET-MAD (104 atoms): 785 s on 16 vCPUs (AMD EPYC).", "a search for a fragment's poses among spectators with the learned potential PET-MAD (108 atoms): 271 s on 16 vCPUs (AMD EPYC).", "r²SCAN+rVV10 single point on a slab in our DFT code, with a search for lower electronic states, 2 runs (100 to 108 atoms): 194 to 648 s each on 16 vCPUs (AMD EPYC).", "optB88-vdW single point on a slab in our DFT code, with a search for lower electronic states, 2 runs (100 to 108 atoms): 56 to 75 s each on 16 vCPUs (AMD EPYC).", "RPBE single point on a slab in our DFT code, with a search for lower electronic states, 2 runs (100 to 108 atoms): 61 s each on 16 vCPUs (AMD EPYC).", "rev-vdW-DF2 force constants of an adsorbate by finite differences in our DFT code, 2 runs (108 atoms): 580 to 892 s each on 16 vCPUs (AMD EPYC, Intel Xeon)."]}